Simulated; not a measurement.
{"formula": "Fe5Ir", "space_group": "Cmmm", "property": "magnetocrystalline anisotropy and orbital moments", "method": {"name": "r²SCAN with spin–orbit coupling, in the projected form, by second variation, summed by tetrahedra", "program": "dft", "known_error": "On 20 ferromagnetic metals in our tests, given their measured structures and orders, it had the measured easy direction for 16 and the anisotropy constant within a factor of two for 10, but another order can reverse its sign. r²SCAN has no unique form for spins that can tilt. On 60 random magnets with small cells, in the DFT code but with smearing, older PAW data and coarser k-meshes, the spin–orbit part in its multicollinear form, which we trust less, differed from the projected form's by a median of 21%, and had the other sign for 6. In the projected form, second variation came within 10% of self-consistent runs for 56 of the 58 of those that had both."}, "notes": ["These values belong to the calculated collinear order, which may well not be the real one, and another order would have others.", "The anisotropy field is 2K/M, the magnetic hardness is √(K/μ₀M²), and the bound on the energy product is for a coercivity as large as that field.", "With so heavy an element, second variation can be a third off a self-consistent result.", "The anisotropy is for 0 K, and includes the dipolar energy. We haven't tested the orbital moments against measurements.", "An element's sites are numbered as they come in the structure.", "The remaining notes are on the crystal's structure and ground state.", "r²SCAN puts the magnetic metals Cr, Fe and Co too low in energy beside many of their compounds, so one that has been made can seem unstable, most of all where that element is among its competing phases.", "The magnetic orders were compared without spin–orbit coupling, which is strong on Ir, and can change which is lowest.", "r²SCAN can give a metal moments that are too large, or that the real one lacks, and can choose the wrong order."], "structure": {"cell": {"a": 4.121, "b": 8.767, "c": 4.106}, "sites": [["Fe", "2a", 0, 0, 0], ["Fe", "4i", 0, 0.3301, 0], ["Fe", "4j", 0, 0.168, 0.5], ["Ir", "2c", 0.5, 0, 0.5]], "relaxed_in": "r²SCAN", "starting_structure": "a calculated one from the Alexandria database"}, "values": {"anisotropy_constant_MJ_per_m3": 2.21, "anisotropy_energy_meV_per_magnetic_atom": 0.2, "easy_axis": "c", "hard_axis": "b", "direction_is_clear_of_the_k_point_error": true, "anisotropy_field_T": 2.4, "magnetic_hardness_parameter": 0.72, "bound_on_the_energy_product_kJ_per_m3": 1053, "spin_magnetisation_T": 2.3, "orbital_moments_μB": {"spins along c": {"Fe1": 0.065, "Fe2": 0.058, "Fe3": 0.1, "Ir": 0.066}, "spins along a": {"Fe1": 0.072, "Fe2": 0.085, "Fe3": 0.067, "Ir": 0.074}}}, "ground_state": {"method": "r²SCAN", "program": "dft", "energy_above_hull_meV_per_atom": 2, "magnetic_order": "ferromagnetic"}, "notes_on_the_results": {"notes": ["Spin–orbit coupling is added to the collinear state by second variation. In r²SCAN the spin moments within atomic spheres are Fe1 2.89, Fe2 2.93, Fe3 2.91, Ir 0.78 μB. The magnetic atoms are taken to be those of Fe1, Fe2 and Fe3.", "The easiest direction is c. Spins along a cost 0.205 meV per magnetic atom more, and along b, the hardest, 0.257. The barrier between the first two is K = 2.21 MJ/m³, to within about 0.31 from the k-points and how they are summed.", "In meV per magnetic atom, the energy along a less that along c is made of +0.147 from spin–orbit coupling in second variation with smearing, +0.057 from removing the smearing and +0.000 from the dipolar fields between the atoms (without a sample's shape). Half the change in each element's spin–orbit energy is Fe −0.053, Ir +0.250. That splits what two elements cause together equally between them, and would add up to the first part if second order were exact. Here the shares add up to +0.198, which is far from it, so they are at best a rough guide to which element causes the anisotropy.", "Orbital moments are means over a site's atoms, projected on orthogonalised (Löwdin) atomic orbitals, in second variation, and positive where parallel to the atom's spin.", "The dipolar part is summed over the spin density of the run without spin–orbit coupling. It leaves out each atom's field on itself, taking an atom to be all the points that lie nearest to it.", "In its projected form, r²SCAN sees the spin density only along the direction that is being tested, so a tilt of the spins away from that direction has no exchange field.", "The finest k-mesh has 17,496 points. The directions' energies are summed on it by tetrahedra, which have no smearing but converge more slowly with the k-mesh. The density, the spin and orbital moments and the elements' shares have a Gaussian smearing of 0.1 eV. The PAW data and the cutoff, of 627 eV, are the defaults of the DFT code."]}, "run_times": {"this_property": ["r²SCAN single point (6 atoms, 648 k-points, spin-polarised): 23 s on 4 vCPUs (Intel Xeon).", "NumPy and SciPy, dipolar sum over the spin density: 3 s on 4 vCPUs (Intel Xeon).", "r²SCAN single point with force-theorem magnetic anisotropy, continued from the converged state, 2 runs (6 atoms, 648 k-points, spin-polarised): 4.2 min (5,184-point k-mesh for the non-self-consistent bands) and 8.3 min (17,496-point k-mesh for the non-self-consistent bands) on 4 vCPUs (Intel Xeon).", "Together these used 52 vCPU-minutes."]}}